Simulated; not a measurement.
{"series": "Rh(CH2CHCH2)3* + O* → Rh(CH2CHCH2)2(CH2CHCH)* + OH* on Rh(111)", "what_changes": "the layer that covers the face", "about": "These values are gathered from the members' own records, and the series may have further members that aren't given here. A pair of members is compared in the methods that have both. The methods disagree on it if two put it in opposite orders, each by more than any stated margin, and it's otherwise too close to tell if one is within that margin. Signs are counted likewise. A percentage is null where the mean size is within the margin. Agreement between methods doesn't show that they're right.", "quantities": [{"quantity": "the top above the reactants, in eV", "methods_and_checks": ["Plane-wave PAW DFT. rev-vdW-DF2 made the structures and vibrations, from starts that learned potentials proposed, and r²SCAN+rVV10, optB88-vdW and RPBE are single points on those structures. optB88-vdW is close kin to rev-vdW-DF2, so their agreement shows little. RPBE has no dispersion, so it binds large fragments too weakly, to the slab and to each other. A star marks what is adsorbed. Energies are electronic, with no zero-point energy unless they say so. PET-MAD ran with D3 dispersion. A covered cell keeps its whole layer, and no barrier to getting through that is counted. Against 15 barriers of small molecules on Ru, Rh, Ir and NiAl, derived from measurements (three are those of functionals that match molecular beams, one of them RPBE), the mean absolute error was 0.41 eV (46% of the mean size) in rev-vdW-DF2, 0.50 (55%) in r²SCAN+rVV10, 0.35 (39%) in optB88-vdW and 0.16 (18%) in RPBE. On average rev-vdW-DF2 put the 7 from the gas 0.56 eV (77%) too low, the 5 splittings on the surface 0.29 eV (31%) too low and the 3 recombinations 0.28 eV (22%) too high. In rev-vdW-DF2, 29 differences between them of over 0.2 eV (0.87 on average) were 58% off, and 86% had the right sign. So rev-vdW-DF2 missed our pass mark (0.2 eV and 25%, with differences under 50% off and 85% right in sign). RPBE met it. Trends between faces are barely tested. No measured case had a halogen, a precursor or a large ligand, or was on Mo or a silicide. That check is of clean faces. Among spectators only two values were checked, water's binding among O on Ru and CO's barrier to burning among O on Rh (with 0.44 of a layer, against the measured 0.5), and the mean absolute error was 0.18 eV (20% of the mean size) in rev-vdW-DF2, 0.33 (37%) in r²SCAN+rVV10, 0.18 (21%) in optB88-vdW and 0.27 (30%) in RPBE. These are too few for a pass."], "members": [{"member": "none", "rev-vdW-DF2": 1.11, "r²SCAN+rVV10": 1.18, "optB88-vdW": 1.14, "RPBE": 1.12}, {"member": "O*, 8 in the cell, or 5.1 a nm²", "note": "Its own record lists doubts.", "rev-vdW-DF2": 1.24, "r²SCAN+rVV10": 1.5, "optB88-vdW": 1.15, "RPBE": 0.09}, {"member": "O*, 16 in the cell, or 10.2 a nm²", "note": "Its own record lists doubts.", "rev-vdW-DF2": 1.7, "r²SCAN+rVV10": 1.79, "optB88-vdW": 1.75, "RPBE": 1.98}], "agreement": {"margin": 0.05, "all methods but RPBE": {"on_each_member's_sign": {"agree": 3, "disagree": 0}, "on_each_pair's_order": {"agree": 2, "disagree": 0, "too_close_to_tell": 1}}, "all methods": {"on_each_member's_sign": {"agree": 3, "disagree": 0}, "on_each_pair's_order": {"agree": 2, "disagree": 1}}, "r²SCAN+rVV10 against rev-vdW-DF2": {"on_each_member's_sign": {"agree": 3, "disagree": 0}, "on_each_pair's_order": {"agree": 3, "disagree": 0}, "mean_difference": 0.14, "mean_absolute_difference_as_percent_of_the_mean_size": 10.4, "mean_absolute_difference_in_changes_between_members_as_percent_of_their_mean_size": 32.2}, "optB88-vdW against rev-vdW-DF2": {"on_each_member's_sign": {"agree": 3, "disagree": 0}, "on_each_pair's_order": {"agree": 2, "disagree": 0, "too_close_to_tell": 1}, "mean_difference": -0.00333, "mean_absolute_difference_as_percent_of_the_mean_size": 4.2, "mean_absolute_difference_in_changes_between_members_as_percent_of_their_mean_size": 23.7}, "RPBE against rev-vdW-DF2": {"on_each_member's_sign": {"agree": 3, "disagree": 0}, "on_each_pair's_order": {"agree": 2, "disagree": 1}, "mean_difference": -0.287, "mean_absolute_difference_as_percent_of_the_mean_size": 35.6, "mean_absolute_difference_in_changes_between_members_as_percent_of_their_mean_size": 242.4}}}]}